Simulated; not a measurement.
{"formula": "TlV2SbO8", "space_group": "Pnma", "property": "refractive index and optical absorption", "method": {"name": "r²SCAN by independent particles, moved to HSE06's gap, without excitons, local fields, phonons or spin–orbit coupling", "program": "dft", "known_error": "In our tests on 54 crystals with direct gaps over 1.2 eV, it missed the refractive index measured below the gap by 3% on average, while Abbe numbers were about a quarter too high, and absorption near the edge was often only half the measured."}, "notes": ["If p, d or f levels of Tl and Sb form a band edge, spin–orbit coupling mixes them, which can brighten a weak or forbidden transition, though not one that parity forbids.", "The onsets share the error of HSE06's gap. In our tests on 35 oxides of early transition metals to which it gave over 4 eV, HSE06's gap was always wider than the measured one, mostly an edge of absorption, by 1.0 eV on average.", "Coordinates of k are in the reciprocal axes of the conventional cell.", "The remaining notes are on the crystal's structure and ground state.", "A measured crystal that otherwise matches it is reported with a distortion to a lower symmetry, which the calculated one lacks.", "In our tests on thirteen oxides of pentavalent V, the gap in r²SCAN was from 13% narrower than the measured one to 30% wider, and more often wider."], "structure": {"cell": {"a": 14.81, "b": 5.572, "c": 8.777}, "sites": [["Tl", "4c", 0.1116, 0.25, 0.0685], ["V", "4c", 0.2179, 0.25, 0.483], ["V", "4c", 0.4776, 0.25, 0.7947], ["Sb", "4c", 0.3752, 0.25, 0.1726], ["O", "4c", 0.1323, 0.25, 0.3714], ["O", "4c", 0.3163, 0.25, 0.374], ["O", "4c", 0.3922, 0.25, 0.6807], ["O", "4c", 0.4441, 0.25, 0.9817], ["O", "8d", 0.0426, 0.5035, 0.7533], ["O", "8d", 0.2117, 0.5084, 0.5979]], "relaxed_in": "r²SCAN", "starting_structure": "a measured one from the Crystallography Open Database"}, "values": {"refractive_index_at_long_wavelengths": 2.05, "electronic_permittivity": 4.18, "refractive_index_at_589_nm": 2.11, "refractive_index_at_589_nm_by_polarisation": {"along a": 2.13, "along b": 2.07, "along c": 2.14}, "birefringence_at_long_wavelengths": 0.066, "birefringence_at_589_nm": 0.071, "abbe_number": 22, "onset_of_direct_absorption_at_1_per_μm_eV": 4.15, "onset_above_band_gap_eV": 0.0, "onset_of_direct_absorption_at_10_per_μm_eV": 4.67, "direct_absorption_at_589_nm_per_μm": 0, "efficiency_of_an_ideal_solar_cell_0.5_μm_thick_by_direct_absorption_percent": 0.0}, "ground_state": {"method": "r²SCAN", "program": "dft", "energy_above_hull_meV_per_atom": 0, "magnetic_order": "none"}, "notes_on_the_results": {"notes": ["Every transition is moved up by 0.80 eV, which makes the least direct gap 4.15 eV, as in HSE06. That is also its band gap.", "The transition across r²SCAN's least direct gap, at a point near k = (0.06, 0.44, 0), is weak: its Kane energy 2|p|²/m is 0.19 eV, as a mean over polarisations (0.42 along a, 0.14 along b and 0.00 along c). That is summed over the 3 transitions within about 0.03 eV of the lowest. The first transition at that point whose mean Kane energy is 1 eV or more lies 1.15 eV higher.", "The polarisations' onsets lie close together: their spread, from where one reaches 1 per μm to where all do, is 0.02 eV.", "Up to 11 eV, the mean ε₂, smoothed by 0.1 eV, has peaks of 5.0 at 5.3 eV, 5.8 at 7.5 eV and 6.4 at 9.0 eV.", "The remaining notes are on the crystal's structure and ground state.", "The crystal's relaxation began in space group P2_1/c with 48 atoms in the primitive cell, and ended within 0.03 Å of the higher symmetry of space group Pnma."]}, "run_times": {"this_property": ["HSE06 single point with band energies (48 atoms, 8 k-points, bands at 7 k-points): 37 s on 32 vCPUs (Intel Xeon).", "r²SCAN single point with independent-particle optics (48 atoms, 30 k-points, 395 bands, k·p interpolation between the k-points): 2.2 min on 16 vCPUs (Intel Xeon).", "r²SCAN single point with independent-particle optics (48 atoms, 30 k-points, 1 k-point for the optics, 117 empty bands): 48 s on 16 vCPUs (AMD EPYC).", "Together these used 68 vCPU-minutes."]}}